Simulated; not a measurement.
{"formula": "HfTe2", "space_group": "P-3m1", "property": "sound speeds, the Debye temperature, and rough estimates of the thermal conductivity", "method": {"name": "Christoffel's equation for sound, starting from the crystal as relaxed in rVV10", "program": "VASP 6.6.1", "run_in": "rVV10", "by_quantity": ["Debye temperature, longitudinal speed of sound, transverse speed of sound: rVV10, from the elastic constants"], "in_general": "The elastic constants, from strained cells in the ground state's own method, give the speeds and the Debye temperature. Cahill's model gives the conductivity of a glass, and Slack's formula a rough one for the crystal, with no scattering calculated and the anharmonicity guessed from Poisson's ratio. In our test on 51 measured crystals, with r²SCAN's elastic constants, Slack's was typically off by a factor of 2.6, either way. The ground state's own program gives the stresses. Our own scripts fit the elastic constants to them, and apply the published formulas."}, "structure": {"cell": {"a": 4.021, "c": 6.763}, "sites": [["Hf", "1a", 0, 0, 0], ["Te", "2d", "1/3", "2/3", 0.2629]], "relaxed_in": "rVV10", "starting_structure": "a calculated one from the Materials Project"}, "values": {"longitudinal_sound_speed_of_a_polycrystal_in_km/s": 2.7, "shear_sound_speed_of_a_polycrystal_in_km/s": 1.6, "Debye_mean_of_the_sound_speeds_in_km/s": 1.73, "highest_sound_speed_in_any_direction_in_km/s": 3.13, "lowest_sound_speed_in_any_direction_in_km/s": 1.29, "acoustic_impedance_of_a_polycrystal_in_MRayl": 20.5, "Debye_temperature_from_the_elastic_constants_in_K": 163, "least_lattice_thermal_conductivity_at_300_K_by_Cahill's_model_in_W/(m_K)": 0.32, "lattice_thermal_conductivity_at_300_K_by_Slack's_formula_in_W/(m_K)": null}, "notes_on_the_results": {"notes": ["Sound, from the elastic constants by VASP's rVV10: in a polycrystal 2.70 km/s lengthwise and 1.60 in shear, from a bulk modulus of 29.4 GPa, a shear modulus of 19.4 GPa and a density of 7.61 g/cm³. Its acoustic impedance is 20.5 MRayl.", "The three waves' speeds in km/s are 3.10, 1.98 and 1.29 along a; 2.34, 1.35 and 1.35 along c. Over all directions they range from 1.29 to 3.13.", "Debye temperature: 163 K, from a mean speed of 1.73 km/s, which is over the single crystal's directions and weights the slowest waves most.", "Cahill's model gives 0.32 W/(m K) at 300 K for the conductivity that its lattice would have as a glass, which is roughly the least that it could have.", "In rVV10 it is a metal, whose electrons carry and scatter heat, so Slack's estimate is left out."]}, "run_times": {"this_calculation": ["The learned potential PET-OMat, finite-difference Hessian to precondition DFT's relaxation, 4 runs (3 atoms): 8 to 9 s each on 4 vCPUs (AMD EPYC), summing to 35 s.", "VASP, rVV10 relaxation in a fixed cell for the elastic constants, 4 runs (3 atoms, 3,564 k-points, 3 steps): 6.7 to 8.4 min each on 16 vCPUs, summing to 31 min.", "Together these used 8.2 vCPU-hours."]}}